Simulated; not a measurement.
{"formula": "ZrCo4Ge6", "space_group": "I-42m", "property": "orbital make-up of the electronic states", "method": {"name": "r²SCAN, with Löwdin's projections of the states", "program": "our DFT code", "known_error": "In our tests on 61 crystals, our DFT code and VASP agreed within 0.05 eV on a centre and 1 point on a share nine times in ten, but another choice of orbitals often changes a share by 10 to 60% of itself, and typically moves a centre by 0.1 eV, or by 0.3 for an early metal's d and 0.7 for a metal's p."}, "notes": ["Our DFT code projects the states on free atoms' orbitals, made orthogonal by Löwdin's method, and our own script averages over energy, so counts and shares are approximate.", "A shell's centre is the mean energy of the middle 80% of its filled states, over all its element's atoms, and its marks are the means around their 10% and 90% points. Its count includes its share of the bonds, so a formally empty shell has one too.", "Energies are from the Fermi level, and states are counted down to −12 eV, or −17 for Zr 4d, Ge 4s and Ge 4p. A shell may have gaps between its marks, so its centre is a mean and needn't be a level. Weight in a distant band can pull a mark far out, and the centre too.", "Densities of states are of both spins, and are converged to about 5%, except beside narrow peaks and in dips. Those at the Fermi level are averaged over about 0.1 eV, so beside a steep edge they take in its tail.", "The rest of the states lies in shells that aren't named, such as most elements' outer s, or in no orbital, as between the atoms. Most metals' empty p shells aren't projected on, so their neighbours' counts and shares take in part of that weight.", "The remaining notes are on the crystal's structure and ground state.", "r²SCAN puts the magnetic metals Cr, Fe and Co too low in energy beside many of their compounds, so one that has been made can seem unstable, most of all where that element is among its competing phases."], "caution": "The crystal's structure or ground state is in some doubt; see the notes after the results.", "values": {"filled_shells": {"Zr 4d": {"electrons_per_atom": 3.0, "centre_eV": -3.14, "lower_mark_eV": -7.8, "upper_mark_eV": -0.7}, "Co 3d": {"electrons_per_atom": 8.0, "centre_eV": -2.38, "lower_mark_eV": -4.5, "upper_mark_eV": -1.1}, "Ge 4s": {"electrons_per_atom": 1.4, "centre_eV": -9.38, "lower_mark_eV": -12.0, "upper_mark_eV": -4.6}, "Ge 4p": {"electrons_per_atom": 2.8, "centre_eV": -4.26, "lower_mark_eV": -8.7, "upper_mark_eV": -1.5}}, "states_at_the_fermi_level_per_eV_per_atom": 0.44, "mean_states_per_eV_per_atom_in_ranges_from_the_fermi_level": {"−1.5 to 0 eV": 0.45, "−0.3 to 0 eV": 0.42, "0 to 0.3 eV": 0.57, "0 to 1.5 eV": 0.57}, "shares_at_the_fermi_level_percent": {"Co 3d": 51, "Ge 4p": 25, "Zr 4d": 17, "Ge 4s": 4, "the rest": 3}, "states_at_the_fermi_level_per_eV_per_atom_of_its_element": {"Zr 4d": 0.8, "Co 3d": 0.62, "Ge 4s": 0.032, "Ge 4p": 0.21}}, "structure": {"cell": {"a": 6.156, "c": 8.518}, "sites": [["Zr", "2a", 0, 0, 0], ["Co", "8i", 0.184, 0.184, 0.4216], ["Ge", "4c", 0, 0.5, 0], ["Ge", "8i", 0.1655, 0.1655, 0.7037]], "relaxed_in": "r²SCAN", "starting_structure": "a calculated one from the Alexandria database"}, "ground_state": {"method": "r²SCAN", "program": "our DFT code", "energy_above_hull_meV_per_atom": 66, "magnetic_order": "ferromagnetic", "kind_of_order_is_decided_in_this_method": false}, "notes_on_the_results": {"notes": ["Within 1.5 eV of the Fermi level the density of states, per eV and atom and averaged over about 0.1 eV, is highest (1.49) at the lower end of that range. Within 1.5 eV of the Fermi level it is lowest (0.19) at −1.00 eV.", "The remaining notes are on the crystal's structure and ground state.", "The magnetic order is undecided, since the lowest states are too close to rank with confidence. DFT often gives a metal weak moments that the real one lacks, so this one's may not be real."]}, "run_times": {"this_property": ["Our DFT code, r²SCAN single point with density of states (11 atoms, 8×8×8 k-mesh, 15×15×15 k-mesh for the density of states, spin-polarised): 1.9 min on 16 vCPUs (AMD EPYC)."]}}